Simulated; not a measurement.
{"formula": "CaCu2O4", "space_group": "Pbcm", "property": "spin–orbit splittings at the band edges", "method": {"name": "r²SCAN with spin–orbit coupling", "program": "dft", "known_error": "In our tests on 11 semiconductors with no atom heavier than tellurium, r²SCAN's split-off energies were typically 5% under the measured ones (in Carrier and Wei, arXiv:cond-mat/0403409), while its gaps are usually too narrow, and its spin splittings have had only one test against measurement (Sakano et al., arXiv:1205.3005)."}, "notes": ["The bands, and so the gap, were made self-consistent with spin–orbit coupling, with no atom moved.", "The crystal has an inversion, which with time reversal keeps every level twofold, so no band's spins are split.", "Coordinates of k are in the reciprocal axes of the conventional cell.", "The remaining notes are on the crystal's structure and ground state.", "In our tests on oxides and fluorides of Cu or Ag that is beyond divalent, the gap in r²SCAN was typically 45 to 65% narrower than HSE06's, which may itself be too wide."], "structure": {"cell": {"a": 3.409, "b": 10.147, "c": 9.22}, "sites": [["Ca", "4d", 0.0969, 0.1551, 0.25], ["Cu", "8e", 0.368, 0.6123, 0.5688], ["O", "4c", 0.9297, 0.25, 0], ["O", "4d", 0.3972, 0.8133, 0.25], ["O", "8e", 0.3854, 0.542, 0.1121]], "relaxed_in": "r²SCAN", "starting_structure": "a calculated one from the Alexandria database"}, "values": {"r²SCAN_gap_without_the_coupling_eV": 0.85, "r²SCAN_gap_with_the_coupling_eV": 0.84, "valence_top_at": "near k = (0, 0, 0.17)", "conduction_bottom_at": "near k = (0.22, 0, 0)", "valence_spin_splitting_meV": 0, "valence_spin_splitting_coefficient_α_eV_Å": 0, "conduction_spin_splitting_meV": 0, "conduction_spin_splitting_coefficient_α_eV_Å": 0}, "ground_state": {"method": "r²SCAN", "program": "dft", "energy_above_hull_meV_per_atom": 24, "magnetic_order": "none"}, "notes_on_the_results": {"notes": ["Without the coupling, neither edge is a threefold level that lies clear of the other bands, so no split-off energy is given.", "The remaining notes are on the crystal's structure and ground state.", "The crystal lies 24 meV per atom above another structure of this formula, one from the Materials Project in space group I4_1/a."]}, "run_times": {"this_property": ["r²SCAN+SOC single point with band energies (28 atoms, 60 k-points, with a search for the band edges over many further k-points): 40 s on 16 vCPUs (AMD EPYC)."]}}